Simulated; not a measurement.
{"formula": "Sr3Ga4Al7", "space_group": "C2/m", "property": "optical response and colour of a metal", "method": {"name": "r²SCAN", "program": "dft", "known_error": "In our tests on 21 metals, its reflectance near 633 nm missed the measured one by 4 percentage points in the median, but by 19 to 28 in copper, TiN and AuAl₂, and in an earlier test by 38 in VN."}, "notes": ["The spectrum is that of independent particles, without local fields or spin–orbit coupling. The free electrons' damping isn't calculated, but taken as 0.1 eV. The transitions between bands are smeared by 0.1 eV, and their lifetimes, which would smooth peaks and dips, are left out.", "A reflectance is a flat surface's at normal incidence, and the colour is that of its mirror reflection in daylight. They and ε are means over polarisations. The film is free-standing and has that mean ε, and the sunlight is AM1.5G. The sphere is far smaller than the wavelength, and a value for a range is a mean over photon energy. The dip is the lowest clear local minimum from 390 to 750 nm, and its place is only rough.", "The lowest plasmon is taken as the first energy at which ε₁ rises through zero with an ε₂ under 2, or under 5 if that zero is sharp. The strongest peak of energy loss can lie far higher. Over 8 eV ε₁ often grazes zero, so the plasmon can be many eV wide, and another zero could have counted. Its energy hasn't been tested against measurement."], "structure": {"cell": {"a": 16.417, "b": 4.391, "c": 10.129, "beta": 126.06}, "sites": [["Sr", "2a", 0, 0, 0], ["Sr", "4i", 0.311, 0, 0.3086], ["Ga", "4i", 0.1339, 0, 0.8554], ["Ga", "4i", 0.342, 0, 0.7175], ["Al", "2c", 0, 0, 0.5], ["Al", "4i", 0.1505, 0, 0.4238], ["Al", "4i", 0.3314, 0, 0.9744], ["Al", "4i", 0.4968, 0, 0.7067]], "relaxed_in": "r²SCAN", "starting_structure": "a calculated one from the Alexandria database"}, "values": {"unscreened_plasma_energy_of_free_electrons_eV": 3.81, "least_unscreened_plasma_energy_over_polarisations_eV": 3.21, "polarisation_of_plasmon_and_onset": "in the direction in which the crystal conducts best", "lowest_plasmon_eV": 13.16, "interband_onset_eV": null, "reflectance_percent": {"450 nm": 65, "550 nm": 63, "633 nm": 61, "650 nm": 61}, "permittivity_at_633_nm": {"ε1": -1.9, "ε2": 30}, "dip_in_reflectance": {"wavelength_nm": 740, "reflectance_percent": 60}, "interband_ε2": {"0.5 eV": 91, "0.75 eV": 71, "1 eV": 47, "1.25 eV": 34, "1.5 eV": 29, "2 eV": 30, "3 eV": 17, "5 eV": 4.3}, "plasmonic_quality_−ε1/ε2_at_633_nm": 0.06, "colour_CIELAB": {"L*": 83, "a*": 0, "b*": -2, "C*": 2}, "sunlight_absorbed_by_an_opaque_piece_percent": 34, "daylight_through_a_10_nm_film_percent": 15, "width_of_hyperbolic_range_eV": 0.0, "absorption_of_a_small_sphere_in_water_um2_per_um3": {"400 to 700 nm": 11, "700 to 1350 nm": 4.3}, "mean_interband_ε2_from_800_to_2500_nm": 51}, "ground_state": {"method": "r²SCAN", "program": "dft", "energy_above_hull_meV_per_atom": 86, "magnetic_order": "none"}, "notes_on_the_results": {"notes": ["The free electrons' plasma energy is 3.81 eV (4.3 along b, 3.9 nearly perpendicular to the bc plane and 3.2 at 8° from c). The plasmon is given for light polarised in the direction in which the crystal conducts best. That polarisation's ε₁ first rises through zero at 1.47 eV, but with an ε₂ of 26 that is too damped to count as a plasmon. The lowest zero that is sharp, or has little loss, is the plasmon at 13.16 eV.", "For light polarised in the direction in which the crystal conducts best, the ε₂ of the transitions between bands is already over 1 at 0.3 eV, the lowest energy that is looked at, so no onset is given. A clear window, in which it stays under 1 just above the plasmon, is looked for only where the plasmon lies under 5 eV.", "At 633 nm, by axis, ε is −6.7 + 31i at 22° from a, −1.5 + 27i at 14° from c and 2.4 + 33i along b. Depending on the polarisation, the reflectance runs from 60 to 64%, a contrast of 5 points by the unrounded values.", "The absorption of a small sphere of it in water has no strong, clear peak between 0.5 and 5 eV, but rises to 86 μm² per μm³ by 5 eV. The sphere's plasmon needs ε₁ near −3.5 and a small ε₂.", "From 1.47 eV to 2.04 eV, ε₁ is negative for one polarisation and positive for another. But to count as hyperbolic it has to be larger in size than ε₂ in both, and no such range is 0.05 eV wide. Within that stretch it comes nearest at 1.68 eV, where ε is −5.2 + 27i at 25° from c and 4.9 + 28i along b."]}, "run_times": {"this_property": ["r²SCAN single point with independent-particle optics (14 atoms, 240 k-points, 152 bands, k·p interpolation between the k-points): 88 s on 16 vCPUs (Intel Xeon)."]}}